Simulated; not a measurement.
{"formula": "LaAgSb2", "space_group": "P4/nmm", "property": "the elastic constants, and the bulk, shear and Young's moduli", "method": {"name": "small strains, starting from the crystal as relaxed in AM05", "program": "VASP 6.6.1", "run_in": "AM05", "as_run": ["VASP strained the relaxed crystal, in AM05."], "in_general": "The cell is strained slightly along each independent direction, its atoms are relaxed, and the elastic constants are read from the stresses, in the ground state's own method and magnetic order. The moduli are Hill's means for a dense polycrystal at 0 K. They say how a perfect crystal gives at first, and nothing of when it yields or breaks. Our DFT code, VASP or ABINIT gives the forces and stresses, and our own scripts fit the constants to them. Outside our DFT code they also relax the atoms, and they correct VASP's stress for its cutoff."}, "notes": ["VASP strained the relaxed crystal, in AM05."], "caution": "Some of these results are doubtful; see the notes after them.", "values": {"bulk_modulus_in_GPa": 69, "shear_modulus_in_GPa": 37, "Young's_modulus_in_GPa": 93}, "structure": {"origin_choice": 2, "cell": {"a": 4.379, "c": 10.648}, "sites": [["La", "2c", 0.25, 0.25, 0.2585], ["Ag", "2a", 0.75, 0.25, 0], ["Sb", "2b", 0.75, 0.25, 0.5], ["Sb", "2c", 0.25, 0.25, 0.8296]], "relaxed_in": "AM05", "starting_structure": "a calculated one from the Materials Project"}, "notes_on_the_results": {"notes": ["Elastic constants in GPa (atoms relaxed under strains of about 2%, x along a and y in the plane of a and b): C₁₁ = 122, C₁₂ = 55.8, C₁₃ = 48.0, C₃₃ = 84.1, C₄₄ = 37.4, C₆₆ = 56.5.", "A polycrystal, by Hill's mean: bulk modulus 68.6 GPa, shear modulus 36.6 GPa, Young's modulus 93.1 GPa, Poisson's ratio 0.27.", "A strain moves atoms by up to 0.06 Å, so a constant may depend on the strain's size."]}, "run_times": {"this_calculation": ["The learned potential PET-OMat, finite-difference Hessian to precondition DFT's relaxation, 5 runs (8 atoms): 7 to 12 s each on 4 vCPUs, summing to 52 s.", "VASP, AM05 relaxation in a fixed cell for the elastic constants, 5 runs (8 atoms, 1,792 k-points): from 13 min (2 steps) to 2.2 h (4 steps) on 16 vCPUs (AMD EPYC), summing to 5.5 h.", "VASP, AM05 single point for the elastic constants (8 atoms, 1,792 k-points): 7.5 min on 16 vCPUs (AMD EPYC).", "Together these used 91 vCPU-hours."]}}